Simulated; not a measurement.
{"property": "adsorption energy", "adsorbate": "IMe", "adsorbate_name": "1,3-dimethylimidazol-2-ylidene", "adsorbate_formula": "C5H8N2", "surface": "TiN(111), with a full layer of O in the places of the next N, and H on one O in three", "series": ["Adsorption of IMe on the metals, nitrides and oxides that meet in selective deposition, changing the surface", "Adsorption of IMe on TiN(111), changing how the surface is ended"], "definition": "The energy of the slab with one adsorbate, less those of the relaxed clean slab and the free adsorbate, so that a negative one means binding. It has no zero-point, thermal or spin–orbit term.", "method": "Plane-wave PAW DFT, with a dipole correction and Gaussian smearing of 0.2 eV, extrapolated to none. r²SCAN+rVV10 relaxed the slabs at a cutoff of 570 eV with a shifted 2×2 mesh, and their energies are single points with a shifted 3×3 mesh. rev-vdW-DF2 and vdW-DF2 each relaxed the lowest structure and its references again, with no search of its own (so a looser form may be lower in it) and with the slab scaled to its own lattice, at 510 eV (570 for vdW-DF2). The free adsorbate is in a box, at Γ with 0.01 eV of smearing, relaxed from a conformer that the learned potential OrbMol chose. The DFT code's cutoffs are the middle of a smooth edge, and its single points have its search for lower electronic states. The slab's runs have no spin.", "slab": "The slab was cut from the bulk crystal, with 7 atomic layers, of which 4 are Ti. The lowest 3 are held at the bulk's places. A held layer of O covers its back. Its cell has 48 Ti, 36 N, 24 O and 4 H, and one adsorbate on one side, which is 1.08 per nm².", "search": "The learned potential PET-MAD with D3 and another learned potential proposed poses from 240 starts and 48 further moves. DFT took a few steps in 18 trials, and went on to relax 9. The search was for the whole molecule, and didn't look for its reactions, whose products may lie much lower. Starts were put in contact, so a barrier may lie between the gas and a structure here.", "known_errors": "This sort of face wasn't checked against measurements. On others r²SCAN+rVV10 mostly bound small adsorbates too strongly, with mean errors of 23% for atoms, radicals and CO on bare metals, 31% for other molecules there and 41% on bare conducting compounds. Against the RPA on its own structures, on Cu, Ru, Mo and TiN, r²SCAN+rVV10 bound molecules more strongly by 0.42 eV on average (44%, in 38 cases), and atoms and radicals by 0.45 eV (12%, in 17). rev-vdW-DF2 did so by 21% and 13%. In 70 random cases, two searches that were at least as thorough as this one differed by over 0.05 eV in five (by up to 1.2 eV, or about 50%), and in a sixth only one of them found a minimum with the molecule whole. So a lower structure is missed in a few per cent or more. In 25 cases, 1.3 to 2 times the area moved the energy by 0.02 eV on average (1%), and 0.19 at most. On ten metallic faces two more held layers moved CO's and O's energies by 0.06 eV on average (2%), and by 0.13 at most.", "notes": ["The full, ordered layer is an idealised ending."], "outcome": "No start ended both whole and bound when DFT relaxed it, even one that began with no bond to the surface, so there is no value for the whole adsorbate. The rest is for the lowest product of those starts or of the same at other sites, which needn't be the lowest that there is.", "energy_of_that_product_eV": {"r²SCAN+rVV10": -1.9, "rev-vdW-DF2": -1.81, "vdW-DF2": -1.84}, "agreement": "The 3 functionals agree on the sign. They span 0.09 eV, or 5% of r²SCAN+rVV10's value.", "in_r²SCAN+rVV10": {"geometry": {"about": "A bond here is a distance within 0.4 Å of the sum of two covalent radii, or 0.3 Å with H.", "binding": "It has become C5H9N2 (with H from the slab, with no bond to the surface). Within the slab 1 O–H bond opened.", "bonds_to_the_surface": {"adsorbate C (which had bonds to 2 N) to surface H (which had bonds to 1 O)": {"ang": [1.07], "bond_index_ICOBI": [0.9]}}, "height_of_its_lowest_C_over_the_outermost_O_ang": 2.56, "its_most_changed_bonds_free_and_adsorbed_ang": {"C–N": [[1.364, 1.331], [1.364, 1.331], [1.446, 1.455], [1.383, 1.374]]}, "largest_move_in_the_slab_but_for_H_ang": {"O": 0.13}, "shortest_distance_to_its_periodic_images_ang": 4.89}, "rVV10's_term_within_the_whole_eV": -0.53, "bader_charges_e": {"net_on_the_adsorbate's_atoms": 0.75, "at_its_closest_bonds_before_and_after": {"adsorbate C (which had bonds to 2 N)": [0.79, 1.14], "surface H (which had bonds to 1 O)": [0.61, 0.14]}}, "dipole_of_the_free_adsorbate_debye": 2.51, "work_function_clean_and_covered_eV": [3.53, 1.62], "structure": {"about": "In Å, from the slab's nearest atom, with z along the outward normal.", "cell_ang": [[10.347, 0.0, 0.0], [-5.174, 8.961, 0.0], [0.0, 0.0, 31.0]], "adsorbate": ["C 2.80 0.05 0.24", "N 1.81 1.12 0.23", "C 2.07 2.47 0.29", "C 0.87 3.10 0.28", "N -0.10 2.13 0.21", "C -1.53 2.35 0.20", "C 0.50 0.94 0.15", "H 3.18 -0.09 1.26", "H 2.31 -0.85 -0.12", "H 3.59 0.30 -0.46", "H 3.07 2.86 0.23", "H 0.63 4.15 0.20", "H -2.00 1.44 -0.19", "H -1.87 2.56 1.21", "H -1.75 3.17 -0.49"], "nearest_atoms_of_the_slab": ["H 0.00 0.00 0.00", "O 3.89 0.74 -2.44", "O -1.28 3.73 -2.43", "H -3.98 2.25 -1.38", "O -1.28 0.74 -2.42", "O 1.31 -0.75 -2.42", "H 3.95 -2.31 -1.38", "O 1.30 2.22 -2.47", "O 3.88 3.72 -2.43", "O 1.30 5.21 -2.43", "O -3.88 2.23 -2.34", "O 3.90 -2.25 -2.34", "Ti -2.96 3.80 -3.48", "Ti 2.17 0.73 -3.44", "Ti -0.42 2.23 -3.44", "Ti 4.80 -0.68 -3.48", "Ti -2.96 0.66 -3.47", "O -3.87 5.21 -2.43", "Ti 2.08 -2.24 -3.47", "O 6.47 -0.76 -2.43", "Ti 4.67 2.24 -3.49", "Ti -0.37 5.15 -3.49", "Ti 2.17 3.73 -3.42"]}}, "as_the_other_functionals_relaxed_it": {"rev-vdW-DF2": {"lattice_longer_by_percent": 0.1, "bond_from_its_C_to_H_ang": 1.08}, "vdW-DF2": {"lattice_longer_by_percent": 2.5, "bond_from_its_C_to_H_ang": 1.07}}, "orbital_levels_from_the_vacuum_eV": {"about": "An empty level within 1.2 eV of the vacuum is left out.", "r²SCAN+rVV10": {"free_adsorbate": {"highest_filled": -5.04}}}, "runs_below": "They are those on the slab with its adsorbate, and any that ran out of memory. The references' had like inputs, and are left out with their warnings. The first steps were stopped after six on purpose, which the DFT code can call a failure.", "run_times": ["relaxations with a learned potential, and not DFT (127 atoms): 67 s on one shared H100.", "search for poses with the learned potential PET-MAD-S 1.6.0 and D3 (127 atoms): 1,524 s on 16 vCPUs (AMD EPYC).", "r²SCAN+rVV10 first steps from several poses in the DFT code, 5 runs (127 atoms): 450 to 1,128 s each on 8 vCPUs (AMD EPYC).", "r²SCAN+rVV10 relaxation, 9 runs (127 atoms): 117 to 1,617 s each on 8 vCPUs (AMD EPYC).", "run in the DFT code that needed more memory, 2 runs: 444 to 869 s each on 8 vCPUs (AMD EPYC).", "r²SCAN+rVV10 single point (127 atoms): 401 s on 16 vCPUs (AMD EPYC).", "r²SCAN+rVV10 single point (127 atoms): 410 s on 8 vCPUs (AMD EPYC).", "rev-vdW-DF2 relaxation (127 atoms): 721 s on 8 vCPUs (AMD EPYC).", "rev-vdW-DF2 single point (127 atoms): 209 s on 8 vCPUs (Intel Xeon).", "vdW-DF2 relaxation (127 atoms): 860 s on 8 vCPUs (AMD EPYC).", "vdW-DF2 single point (127 atoms): 181 s on 16 vCPUs (Intel Xeon)."]}